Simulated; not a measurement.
{"formula": "In2S3", "space_group": "I4_1/amd", "property": "elastic stiffness", "method": {"name": "r²SCAN, from the stresses under strains of about 1% with the atoms relaxed, at 0 K", "program": "dft", "known_error": "In our tests of r²SCAN on semiconductors and insulators without moments, the bulk modulus was typically 6% from the measured one (167 crystals), and the shear modulus 4%, mostly too high (57)."}, "notes": ["The constants are the independent ones, in Voigt's notation, with x along a and y in the plane of a and b.", "The first three moduli are a polycrystal's, as Hill's means of Reuss's and Voigt's bounds, and they give the sound speeds and the Debye temperature. The hydrostatic bulk modulus is a single crystal's, in the limit of zero pressure. The minimum conductivity is Cahill's estimate of what vibrations alone would carry in the same solid fully disordered, at high temperature, and isn't the crystal's.", "An elastically stable crystal can still have unstable vibrations.", "The remaining notes are on the crystal's structure and ground state.", "The gap in r²SCAN is typically 20 to 30% too narrow, by our tests."], "structure": {"origin_choice": 2, "cell": {"a": 7.679, "c": 32.648}, "sites": [["In", "8c", 0, 0, 0], ["In", "8e", 0, 0.25, 0.2045], ["In", "16h", 0, 0.0181, 0.6679], ["S", "16h", 0, 0.0066, 0.7493], ["S", "16h", 0, 0.0119, 0.0778], ["S", "16h", 0, 0.0217, 0.4129]], "relaxed_in": "r²SCAN", "starting_structure": "a measured one from the Crystallography Open Database"}, "values": {"bulk_modulus_GPa": 57.1, "shear_modulus_GPa": 22.3, "young_modulus_GPa": 59.2, "poisson_ratio": 0.33, "elastically_stable": true, "elastic_constants_GPa": {"C11": 96.7, "C12": 27.6, "C13": 48.0, "C33": 73.8, "C44": 33.6, "C66": 10.6}, "density_g_per_cm3": 4.5, "hydrostatic_bulk_modulus_GPa": 57.1, "bulk_modulus_bounds_GPa": [57.1, 57.1], "shear_modulus_bounds_GPa": [19.4, 25.1], "universal_anisotropy_index": 1.5, "bulk_over_shear_modulus": 2.56, "young_moduli_along_x_y_z_GPa": [65.3, 65.3, 36.7], "linear_compressibilities_along_x_y_z_per_TPa": [5.65, 5.65, 6.2], "longitudinal_sound_speed_km_per_s": 4.39, "transverse_sound_speed_km_per_s": 2.23, "mean_sound_speed_km_per_s": 2.5, "debye_temperature_K": 257, "minimum_lattice_thermal_conductivity_W_per_m_K": 0.59}, "measured": ["The measured bulk modulus is 57 ± 4 GPa, at 300 K, by x-ray diffraction under pressure, on a powder (Gallego-Parra et al., Physical Chemistry Chemical Physics, 2021).", "Crystals usually soften as they warm, so a modulus that is measured at room temperature tends to lie below the true one at 0 K.", "Measured: density 4.613 g/cm³ (β, single crystal).", "Measured: density 4.63 g/cm³ (β, 300 K).", "Measured: density 4.63 g/cm³."], "ground_state": {"method": "r²SCAN", "program": "dft", "energy_above_hull_meV_per_atom": 0, "magnetic_order": "none"}, "run_times": {"this_property": ["r²SCAN relaxation in a fixed cell for the elastic constants, 5 runs (40 atoms, 25 k-points): from 68 s (3 steps) to 3.0 min (7 steps) on 16 vCPUs (AMD EPYC), summing to 11 min."]}}